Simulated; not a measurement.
{"property": "binding energies and charge levels of a defect pair", "host": "rock-salt MgO", "formula": "MgO", "space_group": "Fm-3m", "defect": "B on a site of Mg next to Ti on a site of Mg", "symbol": "B_Mg–Ti_Mg", "method": "The defects' values and the gaps are calculated by DFT, and not measured. The main ones are the hybrid HSE06's, with PBE0's and r²SCAN's beside them where those were obtained. The program is the DFT code, a plane-wave PAW code, at 420 eV, with one mean-value k-point in each supercell. In every functional the cell is held at r²SCAN's lattice, and the host's sites and the distances between them are r²SCAN's. At each charge r²SCAN relaxed many starts in the small cell (sites, bonds made or broken, spins and random moves), and the best of those in the main cell. HSE06 then relaxed the best few at the charges that might be stable, with further starts where a carrier might settle on one atom. PBE0, whose gap is wider, relaxed HSE06's lowest states again. Charged cells have Kumagai and Oba's correction (Phys. Rev. B 89, 195205), by our own code, with the static permittivity. Band edges are the perfect crystal's in the same functional, a hybrid's from a coarse mesh plus r²SCAN's change to a fine one, and they aren't shifted to the measured gap. As a check of the size, r²SCAN's lowest structures were relaxed again in the large cell. There is no spin–orbit coupling, dispersion term or vibrational energy. Each run's spin is collinear and fixed. Open shells with no net spin were tried only on dangling bonds in a covalent crystal, or where some moments had turned over by themselves. Holes on separate anions were mostly tried only with parallel spins, so their net spin is undecided.", "known_error": "Against 60 measured levels of pairs, most of them in Si and none a deep one in an oxide, this method's HSE06 missed by 0.09 eV on average and by at most 0.42, so close levels or spins may be in the wrong order, and 14 of the 60 came out metastable or at or beyond a band's edge. Against 18 measured binding energies HSE06 missed by 0.21 eV on average and by at most 0.74, nearly always binding too strongly. Other functionals' values weren't checked against measurements. Levels in wide-gap oxides and nitrides are probably less sure, since they move with the share of exact exchange. The large cell moved about 95% of r²SCAN's levels and bindings by 0.09 eV or less, though it tends to move a layered host's further. Searching 61 defects again, with three times the random moves, found a lower state in HSE06 for 5 of them, by 0.2 to 0.5 eV, and at 7 of 183 stable charges.", "definitions": "The two parts are nearest neighbours of their kinds of site, except where an atom has left its site and joins them, and an interstitial lies beside its partner or on an atom beside it. A binding energy is the separate parts' energy less the pair's, so it's positive where they attract. At a fixed charge the parts share it in the cheapest way that their counted states allow, which may leave a hole (h⁺) or an electron (e⁻) to the crystal. At a given Fermi level each has its own stable charge, and electrons come and go at that level. A neutral defect is the lowest of its neutral state and its charged ones with their carriers given to the crystal, at the band's edge or self-trapped. Each charge has the lowest sites, shape and spin that were found for it, so a level may join states on unlike sites. Levels are thermodynamic. Stable charges, structures and unlabelled values are HSE06's. A level at or just beyond an edge is of a localised state, and may lie inside the real gap, above all where HSE06's is too narrow. Another functional's values are for the same charges, from its own valence band, and may lie outside its own gap. They're left out where no such state was obtained in it, or its lowest isn't counted. A state isn't counted if a carrier has over 30% of its weight spread on the far half of the atoms, so shallow, hydrogen-like levels are missing, and such a donor or acceptor shows as charged across the gap. Nor is one in which the host breaks down at an extreme charge, by joining its anions with more holes than the parts bring or by further atoms leaving their sites, though most that have a milder charge's shape do count, as do most pairs with v_O at +2. Such states weren't searched in full. A state's energy is its cell's less the perfect cell's, with its electrons exchanged at the valence band's top and no reservoir for its atoms. Its nearest atoms are in Å from its middle. An atom's moment is the spin in its share of the cell, which can be a neighbour's dangling bond's. A small v is a vacancy.", "notes_with_values_in_HSE06_unless_they_name_another_method": ["Some of these results are doubtful; see the notes after them."], "band_gap_eV": {"HSE06": 6.54, "PBE0": 7.28, "r2SCAN": 5.68}, "binding_energies": {"at_fixed_charge": [{"reaction": "B_Mg(+1) + Ti_Mg(+2) → B_Mg–Ti_Mg(+3)", "binding_eV": {"HSE06": 0.08, "PBE0": 0.08, "r2SCAN": 0.09, "r2SCAN_in_the_large_cell": 0.12}}, {"reaction": "B_Mg(+1) + Ti_Mg(+1) → B_Mg–Ti_Mg(+2)", "binding_eV": {"HSE06": 0.12, "PBE0": 0.12, "r2SCAN": 0.14, "r2SCAN_in_the_large_cell": 0.13}}, {"reaction": "B_Mg(+1) + Ti_Mg(0) → B_Mg–Ti_Mg(+1)", "binding_eV": {"HSE06": 0.19, "PBE0": 0.19, "r2SCAN": 0.22, "r2SCAN_in_the_large_cell": 0.22}}, {"reaction": "B_Mg(0) + Ti_Mg(0) → B_Mg–Ti_Mg(0)", "binding_eV": {"HSE06": 0.16, "PBE0": 0.16, "r2SCAN": 0.18, "r2SCAN_in_the_large_cell": 0.18}}, {"reaction": "B_Mg(-1) + Ti_Mg(0) → B_Mg–Ti_Mg(-1)", "binding_eV": {"HSE06": 0.6, "PBE0": 0.6, "r2SCAN": 0.86, "r2SCAN_in_the_large_cell": 0.86}}, {"reaction": "B_Mg(-2) + Ti_Mg(0) → B_Mg–Ti_Mg(-2)", "binding_eV": {"HSE06": 1.28, "PBE0": 1.27, "r2SCAN": 1.65, "r2SCAN_in_the_large_cell": 1.66}}, {"reaction": "B_Mg(-2) + Ti_Mg(0) + e⁻ → B_Mg–Ti_Mg(-3)", "binding_eV": {"HSE06": 1.76}}], "by_fermi_level_in_HSE06": [{"fermi_level": "the valence band's top", "reaction": "B_Mg(+1) + Ti_Mg(+2) → B_Mg–Ti_Mg(+3)", "binding_eV": {"HSE06": 0.08}}, {"fermi_level": "mid-gap", "reaction": "B_Mg(+1) + Ti_Mg(+1) → B_Mg–Ti_Mg(+2)", "binding_eV": {"HSE06": 0.12}}, {"fermi_level": "the conduction band's bottom", "reaction": "B_Mg(-2) + Ti_Mg(0) + e⁻ → B_Mg–Ti_Mg(-3)", "binding_eV": {"HSE06": 1.76}}], "between_neutral_defects_in_HSE06": {"binding_eV": {"HSE06": 0.16}, "with_their_carriers_in_the_crystal": []}}, "stable_charges_in_HSE06": [3, 2, 1, 0, -1, -2, -3], "charge_transition_levels": [{"transition": "(+3/+2)", "above_valence_band_eV": {"HSE06": 3.04, "PBE0": 3.41, "r2SCAN": 2.56, "r2SCAN_in_the_large_cell": 2.59}, "below_conduction_band_in_HSE06_eV": 3.5}, {"transition": "(+2/+1)", "above_valence_band_eV": {"HSE06": 4.89, "PBE0": 5.27, "r2SCAN": 4.14, "r2SCAN_in_the_large_cell": 4.14}, "below_conduction_band_in_HSE06_eV": 1.65}, {"transition": "(+1/0)", "above_valence_band_eV": {"HSE06": 5.72, "PBE0": 6.1, "r2SCAN": 4.79, "r2SCAN_in_the_large_cell": 4.78}, "below_conduction_band_in_HSE06_eV": 0.83}, {"transition": "(0/-1)", "above_valence_band_eV": {"HSE06": 5.78, "PBE0": 6.17, "r2SCAN": 4.74, "r2SCAN_in_the_large_cell": 4.74}, "below_conduction_band_in_HSE06_eV": 0.76}, {"transition": "(-1/-2)", "above_valence_band_eV": {"HSE06": 5.84, "PBE0": 6.23, "r2SCAN": 5.01, "r2SCAN_in_the_large_cell": 4.97}, "below_conduction_band_in_HSE06_eV": 0.7}, {"transition": "(-2/-3)", "above_valence_band_eV": {"HSE06": 6.06, "PBE0": 6.45, "r2SCAN": 5.35, "r2SCAN_in_the_large_cell": 5.34}, "below_conduction_band_in_HSE06_eV": 0.48}], "parts_alone": {"B_Mg": {"stable_charges_in_HSE06": [1, 0, -1, -2], "charge_transition_levels": [{"transition": "(+1/0)", "above_valence_band_eV": {"HSE06": 5.69, "PBE0": 6.07, "r2SCAN": 4.74, "r2SCAN_in_the_large_cell": 4.74}, "below_conduction_band_in_HSE06_eV": 0.85}, {"transition": "(0/-1)", "above_valence_band_eV": {"HSE06": 6.22, "PBE0": 6.6, "r2SCAN": 5.43, "r2SCAN_in_the_large_cell": 5.42}, "below_conduction_band_in_HSE06_eV": 0.32}, {"transition": "(-1/-2)", "above_valence_band_eV": {"HSE06": 6.52, "PBE0": 6.91, "r2SCAN": 5.8, "r2SCAN_in_the_large_cell": 5.76}, "below_conduction_band_in_HSE06_eV": 0.02}]}, "Ti_Mg": {"stable_charges_in_HSE06": [2, 1, 0], "charge_transition_levels": [{"transition": "(+2/+1)", "above_valence_band_eV": {"HSE06": 3.08, "PBE0": 3.45, "r2SCAN": 2.6, "r2SCAN_in_the_large_cell": 2.61}, "below_conduction_band_in_HSE06_eV": 3.46}, {"transition": "(+1/0)", "above_valence_band_eV": {"HSE06": 4.95, "PBE0": 5.34, "r2SCAN": 4.23, "r2SCAN_in_the_large_cell": 4.23}, "below_conduction_band_in_HSE06_eV": 1.59}]}}, "states": [{"method": "HSE06", "charge": 3, "stable_for_fermi_levels_eV": [0.0, 3.04], "net_spin_μB": 0, "structure": "One Ti lies on a 6-fold site of Mg, with 6 O at 1.90 to 2.07 Å. One B lies 0.92 Å from a 6-fold site of Mg, with 3 O at 1.40 Å and 3 Mg at 2.43 to 2.44 Å. Those two atoms are 3.66 Å apart.", "energy_eV": {"HSE06": 1186.391}, "of_which_Kumagai_Oba_correction_eV": 1.54, "nearest_atoms": ["Ti -1.28 0.28 1.28", "B 1.28 -0.28 -1.28", "O 0.81 0.18 -2.51", "O 2.51 0.18 -0.81", "O 0.82 -1.52 -0.82", "O 0.61 0.27 1.45", "O -1.45 0.26 -0.61", "O -1.34 2.25 1.34", "O -1.32 -1.72 1.31", "O -1.36 0.26 3.35", "O -3.35 0.26 1.36", "Mg 0.74 -1.95 -2.97", "Mg 2.97 -1.95 -0.74", "Mg 2.96 0.28 -2.96", "O 2.84 -1.83 -2.85", "O 0.74 2.51 -0.74"]}, {"method": "HSE06", "charge": 2, "stable_for_fermi_levels_eV": [3.04, 4.89], "net_spin_μB": 1, "structure": "One Ti lies on a 6-fold site of Mg, with 6 O at 1.97 to 2.15 Å. One B lies 0.92 Å from a 6-fold site of Mg, with 3 O at 1.40 Å and 3 Mg at 2.43 Å. Those two atoms are 3.67 Å apart. Its largest moments, in μB, are 0.88 on Ti.", "energy_eV": {"HSE06": 1189.428}, "of_which_Kumagai_Oba_correction_eV": 0.679, "nearest_atoms": ["Ti 1.29 0.27 1.28", "B -1.29 -0.27 -1.28", "O -0.83 0.18 -2.52", "O -2.53 0.18 -0.83", "O -0.83 -1.52 -0.82", "O 1.49 0.26 -0.68", "O -0.71 0.26 1.49", "O 1.34 2.36 1.34", "O 1.31 -1.82 1.31", "O 1.35 0.26 3.40", "O 3.43 0.26 1.35", "Mg -2.97 -1.95 -0.74", "Mg -0.74 -1.95 -2.96", "Mg -2.96 0.28 -2.96", "O -2.85 -1.83 -2.85", "O -0.75 2.50 -0.75", "Mg -0.77 2.36 1.30", "Mg 1.30 2.38 -0.76", "Mg 1.39 -1.81 -0.78", "Mg -0.78 -1.80 1.40"]}, {"method": "HSE06", "charge": 1, "stable_for_fermi_levels_eV": [4.89, 5.72], "net_spin_μB": 2, "structure": "One Ti lies on a 6-fold site of Mg, with 6 O at 2.08 to 2.25 Å. One B lies 0.93 Å from a 6-fold site of Mg, with 3 O at 1.39 to 1.40 Å and 3 Mg at 2.40 to 2.45 Å. Those two atoms are 3.13 Å apart. Its largest moments, in μB, are 1.64 on Ti.", "energy_eV": {"HSE06": 1194.319}, "of_which_Kumagai_Oba_correction_eV": 0.19, "nearest_atoms": ["Ti 0.27 0.79 1.32", "B -0.27 -0.79 -1.32", "O 0.19 0.45 -0.90", "O 0.17 -1.23 -2.57", "O -1.52 -1.22 -0.85", "O 0.27 -1.29 1.48", "O -1.86 0.83 1.33", "O 2.40 0.83 1.35", "O 0.27 2.97 1.35", "O 0.28 0.86 3.53", "Mg -1.95 -1.30 -2.96", "Mg 0.29 0.93 -2.95", "Mg -1.92 0.93 -0.74", "O -1.83 0.83 -2.85", "O 0.27 -3.51 -0.75", "O 2.51 -1.27 -0.74", "Mg -1.77 -1.29 1.41"], "next_state_found": {"method": "HSE06", "higher_by_eV": {"HSE06": 0.04}, "net_spin_μB": 2, "structure": "One B lies 0.93 Å from a 6-fold site of Mg, with 3 O at 1.40 Å and 3 Mg at 2.43 Å. One Ti lies on a 6-fold site of Mg, with 6 O at 2.10 to 2.20 Å. Those two atoms are 3.71 Å apart. Its largest moments, in μB, are 1.66 on Ti."}}, {"method": "HSE06", "charge": 0, "stable_for_fermi_levels_eV": [5.72, 5.78], "net_spin_μB": 1, "structure": "One Ti lies on a 6-fold site of Mg, with 6 O at 2.08 to 2.27 Å. One B lies 0.72 Å from a 6-fold site of Mg, with 3 O at 1.51 to 1.54 Å and 3 Mg at 2.51 to 2.54 Å. Those two atoms are 3.03 Å apart. Its largest moments, in μB, are 1.66 on Ti and -0.66 on B. With opposed moments it may be a broken-symmetry stand-in, in which case the true spin state and the gaps to other spins may differ.", "energy_eV": {"HSE06": 1200.034}, "of_which_Kumagai_Oba_correction_eV": 0, "nearest_atoms": ["Ti 0.20 0.83 1.25", "B -0.20 -0.83 -1.25", "O 0.09 0.63 -1.00", "O 0.09 -1.13 -2.73", "O -1.68 -1.12 -0.94", "O 0.21 -1.25 1.48", "O -1.93 0.89 1.27", "O 2.34 0.88 1.28", "O 0.20 3.01 1.27", "O 0.21 0.91 3.47", "Mg -1.97 -1.21 -3.00", "Mg 0.19 0.95 -3.00", "Mg -1.96 0.95 -0.84", "O 0.20 -3.52 -0.82", "O 2.50 -1.22 -0.81", "Mg -1.83 -1.23 1.30", "Mg 2.27 -1.24 1.23"], "next_state_found": {"method": "HSE06", "higher_by_eV": {"HSE06": 0.0}, "net_spin_μB": 3, "structure": "One Ti lies on a 6-fold site of Mg, with 6 O at 2.08 to 2.26 Å. One B lies 0.71 Å from a 6-fold site of Mg, with 3 O at 1.51 to 1.54 Å and 3 Mg at 2.51 to 2.54 Å. Those two atoms are 3.04 Å apart. Its largest moments, in μB, are 1.66 on Ti, 0.67 on B and 0.10 on O."}}, {"method": "HSE06", "charge": -1, "stable_for_fermi_levels_eV": [5.78, 5.84], "net_spin_μB": 2, "structure": "One B lies 0.98 Å from a 6-fold site of Mg, with 1 O at 1.35 Å, 1 Ti at 2.17 Å and 2 Mg at 2.51 Å. One Ti lies on a 6-fold site of Mg, with 6 O at 2.08 to 2.28 Å and 1 B at 2.17 Å. Those two atoms are 2.17 Å apart. Its largest moments, in μB, are 1.28 on Ti and 0.38 on B.", "energy_eV": {"HSE06": 1205.811}, "of_which_Kumagai_Oba_correction_eV": 0.139, "nearest_atoms": ["B 0.96 0.51 0.00", "Ti -0.96 -0.51 0.00", "O 1.30 -0.79 -0.01", "O -1.32 1.53 0.00", "O -0.97 -0.63 -2.12", "O -0.97 -0.63 2.12", "O -3.14 -0.62 0.00", "O -0.96 -2.70 0.00", "O 1.14 1.46 -2.30", "Mg 1.15 -0.60 -2.24", "O 1.14 1.46 2.31", "Mg 1.14 -0.60 2.24", "O 3.42 1.46 0.01", "Mg 3.36 -0.60 0.00", "Mg -0.92 1.49 -2.05", "Mg -0.92 1.49 2.05"], "next_state_found": {"method": "HSE06", "higher_by_eV": {"HSE06": 0.14}, "net_spin_μB": 2, "structure": "One B lies between the sites, with 2 O at 1.48 to 1.49 Å, 1 Ti at 2.10 Å and 2 Mg at 2.29 to 2.51 Å. One Ti lies on a 6-fold site of Mg, with 1 B at 2.10 Å, 6 O at 2.15 to 2.28 Å and 1 Mg at 2.73 Å. A 6-fold site of Mg is empty, 1.02 Å from the B and 2.77 Å from the Ti. Those two atoms are 2.10 Å apart. Its largest moments, in μB, are 1.33 on Ti and 0.26 on B."}}, {"method": "HSE06", "charge": -2, "stable_for_fermi_levels_eV": [5.84, 6.06], "net_spin_μB": 1, "structure": "One B lies on a 6-fold site of O, with 1 O at 1.31 Å, 1 Ti at 2.05 Å and 4 Mg at 2.10 to 2.24 Å. One Ti lies on a 6-fold site of Mg, with 6 O at 1.90 to 2.29 Å and 1 B at 2.05 Å. One O lies between the sites, with 1 B at 1.31 Å, 1 Ti at 1.90 Å, 5 O at 2.30 to 2.95 Å and 5 Mg at 2.51 to 2.85 Å. A 6-fold site of Mg is empty, 2.18 Å from the B, 2.81 Å from the Ti and 1.03 Å from the O. Its largest moments, in μB, are 0.58 on Ti and 0.13 on B.", "energy_eV": {"HSE06": 1211.65}, "of_which_Kumagai_Oba_correction_eV": 0.684, "nearest_atoms": ["B -0.90 0.00 -0.63", "Ti -0.70 0.00 1.41", "O 0.33 0.01 -0.19", "Mg -3.01 0.00 -0.59", "O -0.79 2.12 1.54", "O -0.79 -2.13 1.54", "O 1.40 0.00 1.85", "Mg -0.79 0.00 -2.81", "O 3.51 0.00 -0.58", "Mg -0.76 -2.24 -0.62", "Mg -0.76 2.23 -0.62", "O -0.85 0.00 3.64", "O -2.98 0.00 1.57", "O 1.28 0.00 -2.88", "O 1.29 -2.34 -0.59", "O 1.30 2.33 -0.60", "Mg 1.31 2.03 1.45", "Mg 1.31 -2.04 1.45", "Mg 3.30 0.00 -2.62", "Mg 1.27 -2.04 -2.62", "Mg 1.27 2.03 -2.62", "Mg 3.31 -2.05 -0.59", "Mg 3.31 2.04 -0.59", "Mg 3.35 0.00 1.47"], "next_state_found": {"method": "HSE06", "higher_by_eV": {"HSE06": 0.2}, "net_spin_μB": 3, "structure": "One B lies 0.99 Å from a 6-fold site of O, with 1 O at 1.38 Å, 1 Ti at 2.07 Å and 3 Mg at 2.30 to 2.56 Å. One Ti lies on a 6-fold site of Mg, with 1 B at 2.07 Å, 6 O at 2.19 to 2.27 Å and 1 Mg at 2.82 Å. A 6-fold site of Mg is empty, 1.15 Å from the B and 2.87 Å from the Ti. Those two atoms are 2.07 Å apart. Its largest moments, in μB, are 1.65 on Ti, 0.69 on B and 0.14 on O."}}, {"method": "HSE06", "charge": -3, "stable_for_fermi_levels_eV": [6.06, 6.54], "net_spin_μB": 0, "structure": "One O lies between the sites, with 1 B at 1.37 Å, 4 Mg at 1.84 to 2.20 Å and 2 O at 2.32 Å. One B lies on a 6-fold site of O, with 1 O at 1.37 Å, 1 Ti at 1.84 Å and 5 Mg at 2.17 to 2.52 Å. One Ti lies on a 6-fold site of Mg, with 1 B at 1.84 Å and 5 O at 2.12 to 2.29 Å. A 6-fold site of Mg is empty, 3.91 Å from the O, 3.77 Å from the B and 4.99 Å from the Ti. Of the host's other atoms, these have drawn apart: Mg–O from 2.10 to 2.79 Å and Mg–O from 2.10 to 2.79 Å.", "energy_eV": {"HSE06": 1217.708}, "of_which_Kumagai_Oba_correction_eV": 1.478, "nearest_atoms": ["O 0.95 -0.77 -0.95", "B 0.43 0.39 -0.43", "Ti 0.33 2.22 -0.33", "Mg 0.03 -2.06 -0.03", "Mg 2.60 0.22 -0.36", "Mg 0.37 0.22 -2.60", "O -1.77 2.45 -0.39", "O 0.38 2.46 1.78", "Mg 2.33 -1.80 -2.32", "O 2.54 2.43 -0.38", "O 0.39 2.43 -2.55", "Mg -1.80 0.22 -0.29", "O -1.70 -4.09 1.69", "Mg 0.29 0.23 1.80", "O -3.95 -1.85 1.70", "O -1.72 -1.85 3.95", "O 0.54 -1.89 1.81", "O -1.81 -1.89 -0.55", "O -1.79 0.41 1.79", "O 0.41 4.52 -0.40", "O 2.81 -2.00 -0.30", "O 0.30 -2.00 -2.81", "O 2.58 0.28 -2.58", "Mg -3.74 -3.88 1.70", "Mg -3.74 -1.85 3.74", "Mg -1.71 -3.89 3.75"], "next_state_found": {"method": "HSE06", "higher_by_eV": {"HSE06": 0.1}, "net_spin_μB": 0, "structure": "One O lies between the sites, with 1 B at 1.37 Å, 4 Mg at 1.83 to 2.18 Å and 2 O at 2.31 to 2.37 Å. One Ti lies on a 6-fold site of Mg, with 1 B at 1.83 Å and 5 O at 2.06 to 2.34 Å. One B lies on a 6-fold site of O, with 1 O at 1.37 Å, 1 Ti at 1.83 Å and 4 Mg at 2.15 to 2.22 Å. A 6-fold site of Mg is empty, 4.21 Å from the O, 2.90 Å from the Ti and 3.50 Å from the B."}}], "search": {"charges_tried": [-5, -4, -3, -2, -1, 0, 1, 2, 3, 4], "r2SCAN_relaxations_in_the_small_cell": 653, "r2SCAN_relaxations_in_the_main_cell": 79, "HSE06_relaxations": 30}, "host_crystal": {"lattice": "relaxed in r²SCAN", "primitive_cell_Å": ["2.1022 -2.1022 0.0000", "-2.1022 0.0000 -2.1022", "2.1022 2.1022 0.0000"], "atoms_Å": ["Mg 0.0000 0.0000 0.0000", "O 2.1022 0.0000 0.0000"], "static_permittivity_in_r2SCAN_xx_yy_zz": [9.8, 9.8, 9.8], "supercells": {"small": {"atoms": 78, "nearest_image_Å": 9.9}, "main": {"atoms": 160, "nearest_image_Å": 12.6, "matrix": [[1, 4, 5], [-1, -2, 3], [3, -2, -1]], "k_point": [0.23, -0.23, -0.25]}, "large": {"atoms": 350, "nearest_image_Å": 16}}}, "notes_on_the_results": {"notes_with_values_in_HSE06_unless_they_name_another_method": ["B_Mg–Ti_Mg(0) has another spin within 0.1 eV, so its spin is undecided.", "B_Mg–Ti_Mg(-2) has rearranged so that the B lies 0.09 Å from a site of O, so its binding and levels aren't those of a plain pair on nearest sites.", "B_Mg–Ti_Mg(-2) has more of the host's atoms off their sites than at +3, so its further carriers may be held by the rearranged host as much as by the defect.", "B_Mg–Ti_Mg(-2) has more electrons than such parts usually hold, near the conduction band, so some may be the host's own.", "B_Mg–Ti_Mg(-3) is metastable: in r²SCAN the same atoms are 0.39 eV lower as another defect, which isn't counted and wasn't itself searched. There: One O lies between the sites, with 1 B at 1.34 Å, 3 Mg at 2.14 to 2.27 Å and 2 O at 2.37 Å. One B lies on a 6-fold site of O, with 1 O at 1.34 Å, 1 Ti at 1.87 Å and 4 Mg at 2.14 to 2.20 Å. One Ti lies on a 6-fold site of Mg, with 1 B at 1.87 Å and 5 O at 2.16 to 2.35 Å. A 6-fold site of Mg is empty, 1.03 Å from the O, 2.15 Å from the B and 4.02 Å from the Ti.", "B_Mg–Ti_Mg(-3) has rearranged so that its parts' sites are 5.15 Å apart, against 2.97 Å for the nearest such sites, so its binding and levels aren't those of a plain pair on nearest sites. One on neighbouring sites was 0.10 eV higher.", "B_Mg–Ti_Mg(-3) has more of the host's atoms off their sites than at +3, so its further carriers may be held by the rearranged host as much as by the defect.", "B_Mg–Ti_Mg(-3) has more electrons than such parts usually hold, near the conduction band, so some may be the host's own.", "In r²SCAN, at some Fermi levels, the atoms of B_Mg–Ti_Mg are lower as another defect of charge -3, which isn't counted. There: One O lies between the sites, with 1 B at 1.34 Å, 3 Mg at 2.14 to 2.27 Å and 2 O at 2.37 Å. One B lies on a 6-fold site of O, with 1 O at 1.34 Å, 1 Ti at 1.87 Å and 4 Mg at 2.14 to 2.20 Å. One Ti lies on a 6-fold site of Mg, with 1 B at 1.87 Å and 5 O at 2.16 to 2.35 Å. A 6-fold site of Mg is empty, 1.03 Å from the O, 2.15 Å from the B and 4.02 Å from the Ti.", "B_Mg(-2) has more electrons than such parts usually hold, near the conduction band, so some may be the host's own."]}, "run_times": ["search of many r²SCAN relaxations, four at a time, in the small cell, 14 runs (78 atoms): 631 to 2,289 s each on 16 vCPUs (AMD EPYC, Intel Xeon).", "r²SCAN relaxation, in the main cell, 81 runs: 43 to 490 s each on 8 vCPUs (AMD EPYC, Intel Xeon).", "HSE06 band edges, in the primitive cell (2 atoms): 10 s on 32 vCPUs (AMD EPYC).", "r²SCAN band edges, in the primitive cell, 2 runs (2 atoms): 6 to 21 s each on 32 vCPUs (AMD EPYC).", "HSE06 relaxation, in the main cell, 31 runs: 5 to 20 s each on one H100.", "r²SCAN relaxation, in the large cell, 8 runs: 6 to 11 s each on one H100.", "PBE0 relaxation, in the main cell, 8 runs: 5 to 12 s each on one H100.", "PBE0 band edges, in the primitive cell (2 atoms): 7 s on 32 vCPUs (AMD EPYC)."]}